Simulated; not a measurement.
{"formula": "Zn4Te3Se", "space_group": "P-43m", "property": "band gap under pressure", "method": {"name": "r²SCAN+rVV10, from cells of slightly less and more volume with the shape and atoms relaxed, at 0 K", "program": "dft", "known_error": "In our tests of r²SCAN on nine mostly stiff crystals without moments, the gap's dE/d ln V was on average 1.0 eV from the measured one and its dE/dP 7 meV per GPa, though a soft crystal's error per GPa can be many times that."}, "notes": ["The slopes leave out spin–orbit coupling, which can change them.", "The remaining notes are on the crystal's structure and ground state.", "The gap in r²SCAN+rVV10 is typically 20 to 30% too narrow, by our tests.", "With spin–orbit coupling a gap in r²SCAN+rVV10 is usually too narrow, so it needn't be nearer the real one than the gap without."], "structure": {"cell": {"a": 5.974}, "sites": [["Zn", "4e", 0.2406, 0.2406, 0.2406], ["Te", "3c", 0, 0.5, 0.5], ["Se", "1a", 0, 0, 0]], "relaxed_in": "r²SCAN+rVV10", "starting_structure": "an ordered model of a disordered alloy, made by putting other elements into a structure from the Materials Project or the Crystallography Open Database and relaxing it with the learned potential PET-OMat"}, "values": {"gap_slope_with_pressure_meV_per_GPa": null, "gap_slope_with_log_volume_eV": null, "least_direct_gap_slope_with_log_volume_eV": -3.21, "hydrostatic_bulk_modulus_GPa": 55.4}, "ground_state": {"method": "r²SCAN+rVV10", "program": "dft", "energy_above_hull_meV_per_atom": 18, "band_gap_eV": 1.58, "band_gap_with_spin_orbit_eV": 1.34, "magnetic_order": "none"}, "notes_on_the_results": {"notes": ["With 2% less and more volume (steps of 0.02 in ln V), and the shape and atoms relaxed, the pressure changes by +1.16 and −1.06 GPa, which is a bulk modulus of 55.4 GPa.", "The r²SCAN+rVV10 gap changes by +57 meV when squeezed and by −67 meV when stretched. Those make no single slope, as the bottom of the conduction bands moves to another k-point when squeezed. The squeezed side alone gives a dE/d ln V of −2.85 eV and the stretched side −3.33, and neither counts as a result.", "The least direct gap changes by +62 meV when squeezed and by −67 meV when stretched, so its dE/d ln V is −3.21 eV and its dE/dP is 57.9 meV per GPa."]}, "run_times": {"this_property": ["r²SCAN+rVV10 relaxation in a fixed cell, 2 runs (8 atoms, 256 k-points): 7 s (1 step) and 8 s (2 steps) on 16 vCPUs (AMD EPYC).", "r²SCAN+rVV10 relaxation in a fixed cell (8 atoms, 256 k-points, 2 steps): 16 s on 4 vCPUs (AMD EPYC).", "r²SCAN+rVV10 single point with band energies, 3 runs (8 atoms, 54 k-points, bands at 26 k-points): 9 to 10 s each on 4 vCPUs (AMD EPYC), summing to 29 s.", "Together these used 7.0 vCPU-minutes."]}}